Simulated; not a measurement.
{"formula": "Ca2Cu3ZnP4", "space_group": "P-4m2", "property": "plasma frequency and Fermi velocity", "method": {"name": "r²SCAN", "program": "The DFT code and BoltzTraP2 26.3.1", "known_error": "In our tests on 28 metals, its plasma frequencies missed the measured ones by 13% in the median and were mostly too high, most of all in the magnets Fe and FeSn, at 1.7 and 2.6 times the measured."}, "notes": ["BoltzTraP2 interpolated the bands from 2023 irreducible k-points. The sums over the Fermi surface are at 300 K, without spin–orbit coupling. The plasma frequency is Drude's, unscreened. All electrons are taken to have one mean free path λ, which isn't calculated. Correlations that make electrons heavier are left out."], "values": {"plasma_frequency_eV": 4.6, "rms_fermi_velocity_1e5_m_per_s": 10.2, "resistivity_times_mean_free_path_1e-16_ohm_m2": 25.6, "lowest_plasma_frequency_eV": 0.85, "highest_plasma_frequency_eV": 5.6, "resistivity_times_mean_free_path_along_best_axis_1e-16_ohm_m2": 17.5, "resistivity_times_mean_free_path_along_worst_axis_1e-16_ohm_m2": 324}, "structure": {"cell": {"a": 4.076, "c": 9.777}, "sites": [["Ca", "2g", 0, 0.5, 0.2608], ["Cu", "1a", 0, 0, 0], ["Cu", "2g", 0, 0.5, 0.6235], ["Zn", "1b", 0.5, 0.5, 0], ["P", "1c", 0.5, 0.5, 0.5], ["P", "1d", 0, 0, 0.5], ["P", "2g", 0, 0.5, 0.8588]], "relaxed_in": "r²SCAN", "starting_structure": "a calculated one from the Alexandria database"}, "ground_state": {"method": "r²SCAN", "program": "dft", "energy_above_hull_meV_per_atom": 81, "magnetic_order": "none"}, "notes_on_the_results": {"notes": ["The plasma frequency is 5.60 eV in the ab plane and 0.85 along c, with a root mean square of 4.60. On their own k-mesh, these sums have 0.13 states per eV and atom at the Fermi level.", "The resistivity times λ is 17.5 × 10⁻¹⁶ Ω m² in the ab plane and 324 along c, with a harmonic mean of 25.6."]}, "run_times": {"this_property": ["r²SCAN single point with band energies (10 atoms, 256 k-points, bands at 56 k-points): 25 s on 4 vCPUs (Intel Xeon).", "r²SCAN single point with band energies, 9 runs (10 atoms, 256 k-points): from 10 s (bands at 135 k-points) to 59 s (bands at 780 k-points) on 16 vCPUs, summing to 4.0 min.", "BoltzTraP2, band interpolation and Boltzmann transport, 5 runs (10 atoms, 5 bands): from 5 s (56 irreducible k-points) to 34 s (2,023 irreducible k-points) on 4 vCPUs (Intel Xeon), summing to 57 s.", "Together these used 70 vCPU-minutes."]}}